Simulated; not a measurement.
{"material": "amorphous SiO₂/largely crystalline HfO₂ with an oxide layer of 75% Ba and 25% Ta", "family": "dipole layers between amorphous silica and largely crystalline hafnia", "design": {"dopant": "Ta", "codopant": "Ba", "share": 75}, "added_cations_1e14_per_cm2": {"Ba": 5.44, "Ta": 1.81}, "method": "Learned potentials made this structure. NEP89 quenched the two films, and PET-MAD relaxed them, and then, with every mass set to 25 u, melted the middle of the stack at 5000 K, held it at 3200 K for 4.5 ps, cooled it to 1400 K in 9 ps and then to 100 K, and relaxed it. r²SCAN at 500 eV (PAW, Γ point, dipole correction) then relaxed it for up to 12 steps, towards 0.12 eV/Å. Atoms tagged 0 stayed where the potentials put them, and those tagged 2 moved as one body. The undoped stacks' and crystalline oxides' values were calculated beforehand in the DFT code, with the same PAW files. A threshold shift is the vacuum step of a blank, which is the same stack with a layer of HfO₂, less this stack's.", "check_against_measurements": "This method missed its check: for six elements, differences between mean shifts were 0.32 V off, where 0.25 was allowed and predicting no change gives 0.44. That supports a large change's direction, and not its size. The other quantities are unchecked. No measured shift was compared for Ba.", "limits": "There is no silicon channel, gate metal or fixed charge, and the layer was put at the interface by hand. The potentials have no explicit long-range electrostatics. PET-MAD's energies favour large dipoles more than r²SCAN's do, so it probably exaggerates differences between layers. The slab's free faces can set its gap. The melt's height is fixed by an assumed volume for each oxide, which the added thickness mostly repeats.", "note": "This is one small glass. Its step scatters from glass to glass by 0.6 to 1.2 V, depending on the layer, so only the mean of many is a prediction. A state's shares are as the DFT code divides it among the atoms, and another division would give other shares.", "zero_of_the_shifts": "The blank only adds HfO₂ to HfO₂, which should shift nothing, yet its vacuum step lies 0.26 ± 0.05 V from that of the stack with no layer, for an unknown cause. So the zero of these shifts is unsure by about that much, and those from the blank were mostly more negative than the measured ones.", "threshold_shift_of_all_cells_V": {"mean": -1.09, "standard_error": 0.079, "cells": 127, "mean_from_the_stack_with_no_layer": -0.825}, "r2SCAN": {"vacuum_step_hafnia_less_silica_eV": -1.045, "slab_gap_eV": 3.02, "highest_filled_state_shares": {"O": 0.92, "Si": 0.02, "Hf": 0.02, "Ba": 0.04, "Ta": 0.0}, "lowest_empty_state_shares": {"O": 0.34, "Si": 0.0, "Hf": 0.16, "Ba": 0.01, "Ta": 0.49}, "threshold_shift_V": -0.816, "largest_force_left_eV_per_angstrom": 0.93, "dopants": {"Ba": {"effective_coordination_number": 5.63, "oxygen_bond_angstrom": 2.707, "share_of_its_oxygens_on_Si": 0.53, "share_of_its_oxygens_on_Hf": 0.56}, "Ta": {"effective_coordination_number": 5.48, "oxygen_bond_angstrom": 1.998, "share_of_its_oxygens_on_Si": 0.17, "share_of_its_oxygens_on_Hf": 0.92}}, "Si_O_Si_bridges": 43, "oxygens_on_one_Si": 10, "O_O_bonds": 0}, "structure_from_the_learned_potentials": {"cell_angstrom": [10.5, 10.5, 30.0], "elements": "O O O O Si O Si O O O O O Si O O Si Si Si O Si Si O O O Si O Si O O Si O O O Si O O O O O Si Si O O Si O O O O O Si Si O O O O O O Si Si O Si O O O Si Si O O Si O O Si O Hf Hf O O O O O O O O O O O O Hf O O Hf Hf O O O Hf Hf O O Hf O Hf Hf O Hf Hf Hf Hf O O Hf O Hf O O O O O O O O O O Hf O O O O Hf Hf Hf Hf O O O O Hf O Hf O O Hf O O O Ba Ba Ba Ta O Ba O Ta O O O O Ba O O O Ba O", "tags": "0100111100100001010001101111000100100000111011001000101111110001101011012121122222111221122212221112111211211122221211112111212221121222222121111111111111111111111", "positions_angstrom": [[7.958, 3.794, 7.782], [6.194, 8.555, 10.175], [5.118, 6.359, 5.482], [9.864, 5.05, 6.232], [2.897, 9.676, 9.717], [0.804, 3.162, 10.003], [1.188, 3.09, 11.634], [6.186, 10.387, 12.084], [9.252, 0.925, 7.934], [0.346, 1.408, 5.801], [2.785, 2.994, 11.806], [6.62, 9.999, 7.796], [1.799, 3.466, 8.745], [5.679, 4.941, 7.571], [5.818, 0.955, 5.623], [0.632, 7.935, 12.086], [1.825, 1.175, 6.478], [6.12, 8.771, 11.796], [1.164, 7.209, 6.689], [4.845, 2.131, 6.174], [5.746, 4.946, 5.938], [6.446, 3.636, 9.816], [4.907, 1.848, 10.836], [1.703, 10.051, 6.484], [0.633, 0.315, 11.223], [9.983, 0.671, 20.884], [8.378, 6.821, 12.181], [4.851, 4.484, 11.705], [5.318, 7.782, 7.812], [0.31, 5.913, 7.263], [3.46, 8.271, 6.137], [0.51, 4.271, 12.402], [8.858, 8.914, 8.963], [5.643, 9.071, 8.745], [3.145, 8.95, 11.108], [2.117, 8.838, 8.563], [7.311, 4.863, 5.474], [4.976, 3.59, 5.422], [1.847, 2.175, 7.766], [2.095, 8.552, 6.964], [9.55, 7.562, 9.544], [9.604, 10.346, 18.459], [7.365, 0.768, 9.935], [9.296, 1.217, 6.304], [7.803, 5.402, 12.566], [3.303, 3.67, 9.421], [4.357, 10.012, 9.063], [9.771, 6.56, 8.289], [8.556, 6.747, 10.535], [6.4, 3.652, 8.255], [5.002, 7.804, 6.212], [8.697, 2.614, 5.728], [0.398, 7.751, 10.461], [8.28, 0.032, 5.755], [9.76, 0.347, 10.403], [7.19, 2.331, 12.201], [4.905, 8.004, 12.537], [8.695, 0.071, 9.224], [6.399, 1.298, 11.198], [2.053, 7.472, 12.759], [6.719, 10.214, 6.159], [3.318, 1.574, 5.9], [5.481, 2.404, 7.684], [0.591, 1.639, 12.142], [10.252, 9.354, 17.265], [8.514, 4.124, 6.286], [1.875, 0.366, 10.171], [6.064, 8.851, 5.534], [4.114, 3.308, 10.849], [7.486, 8.169, 12.47], [1.253, 4.799, 7.996], [3.362, 8.595, 12.711], [6.253, 2.41, 22.754], [3.517, 9.186, 20.428], [7.718, 2.408, 24.147], [2.51, 7.178, 20.067], [6.98, 10.317, 17.674], [1.0, 5.91, 22.758], [1.0, 9.415, 22.754], [1.003, 2.413, 22.764], [8.976, 9.423, 22.556], [3.764, 7.664, 24.513], [6.529, 7.181, 17.123], [9.694, 2.651, 18.487], [6.501, 4.993, 14.879], [6.57, 4.156, 24.576], [3.727, 9.424, 22.558], [5.305, 5.566, 16.355], [4.156, 5.682, 18.254], [3.762, 4.162, 24.524], [5.14, 7.658, 23.048], [7.722, 5.907, 24.146], [7.318, 2.055, 19.505], [1.325, 7.663, 24.566], [8.978, 2.411, 22.565], [5.134, 0.66, 23.046], [3.496, 2.456, 20.408], [7.888, 8.222, 19.833], [0.157, 8.196, 18.384], [10.384, 0.663, 23.049], [2.586, 4.492, 20.091], [8.179, 6.289, 20.519], [9.185, 2.622, 20.398], [6.575, 7.658, 24.572], [4.182, 5.941, 20.255], [2.822, 3.967, 17.841], [7.723, 9.412, 24.143], [0.891, 5.787, 19.813], [10.285, 7.558, 20.916], [9.401, 5.808, 19.129], [2.472, 5.91, 24.143], [6.25, 9.41, 22.758], [2.471, 2.412, 24.151], [9.01, 4.162, 24.52], [7.007, 3.9, 17.62], [1.318, 0.66, 24.575], [6.35, 5.808, 19.68], [4.661, 2.883, 18.833], [4.476, 9.044, 18.684], [1.361, 5.432, 17.909], [9.009, 0.66, 24.521], [6.895, 1.558, 15.613], [10.487, 4.151, 20.921], [6.46, 8.635, 18.453], [6.567, 0.66, 24.572], [9.485, 1.373, 16.246], [3.76, 0.663, 24.52], [1.322, 4.164, 24.578], [10.387, 7.663, 23.044], [6.172, 3.954, 13.18], [0.616, 1.659, 17.452], [10.386, 4.16, 23.052], [4.098, 3.919, 16.348], [8.977, 5.913, 22.56], [9.014, 7.664, 24.514], [3.73, 5.908, 22.56], [2.471, 9.415, 24.142], [3.727, 2.415, 22.566], [5.134, 4.157, 23.051], [9.42, 8.732, 16.07], [6.251, 5.906, 22.761], [7.795, 1.635, 17.312], [7.825, 4.153, 20.708], [4.246, 0.615, 20.769], [4.728, 2.948, 13.865], [2.692, 4.684, 14.051], [8.57, 0.151, 14.231], [8.889, 6.067, 16.62], [6.391, 3.751, 19.377], [1.555, 9.718, 20.054], [2.67, 7.869, 17.094], [0.524, 9.567, 12.274], [10.248, 9.365, 20.081], [3.926, 6.526, 15.436], [2.114, 2.171, 18.935], [1.627, 2.967, 16.438], [9.86, 7.214, 12.815], [4.378, 1.143, 15.381], [4.926, 7.743, 20.963], [4.958, 4.043, 20.954], [1.111, 10.204, 16.876], [8.774, 3.929, 10.574], [3.304, 9.639, 13.874]]}, "structure_after_r2SCAN": {"cell_angstrom": [10.5, 10.5, 30.0], "elements": "O O O O Si O Si O O O O O Si O O Si Si Si O Si Si O O O Si O Si O O Si O O O Si O O O O O Si Si O O Si O O O O O Si Si O O O O O O Si Si O Si O O O Si Si O O Si O O Si O Hf Hf O O O O O O O O O O O O Hf O O Hf Hf O O O Hf Hf O O Hf O Hf Hf O Hf Hf Hf Hf O O Hf O Hf O O O O O O O O O O Hf O O O O Hf Hf Hf Hf O O O O Hf O Hf O O Hf O O O Ba Ba Ba Ta O Ba O Ta O O O O Ba O O O Ba O", "tags": "0100111100100001010001101111000100100000111011001000101111110001101011012121122222111221122212221112111211211122221211112111212221121222222121111111111111111111111", "positions_angstrom": [[7.958, 3.794, 7.782], [6.156, 8.518, 10.175], [5.118, 6.359, 5.482], [9.864, 5.05, 6.232], [2.892, 9.684, 9.719], [0.754, 3.135, 9.949], [1.142, 3.097, 11.572], [6.15, 10.373, 12.021], [9.252, 0.925, 7.934], [0.346, 1.408, 5.801], [2.732, 3.016, 11.715], [6.62, 9.999, 7.796], [1.799, 3.466, 8.745], [5.679, 4.941, 7.571], [5.818, 0.955, 5.623], [0.557, 7.988, 12.068], [1.825, 1.175, 6.478], [6.06, 8.753, 11.794], [1.164, 7.209, 6.689], [4.845, 2.131, 6.174], [5.746, 4.946, 5.938], [6.385, 3.643, 9.807], [4.834, 1.806, 10.77], [1.703, 10.051, 6.484], [0.6, 0.339, 11.175], [9.26, 1.158, 20.312], [8.336, 6.791, 12.187], [4.913, 4.383, 11.748], [5.318, 7.782, 7.812], [0.31, 5.913, 7.263], [3.46, 8.271, 6.137], [0.43, 4.29, 12.292], [8.858, 8.914, 8.963], [5.643, 9.071, 8.745], [3.113, 8.971, 11.124], [2.117, 8.838, 8.563], [7.311, 4.863, 5.474], [4.976, 3.59, 5.422], [1.847, 2.175, 7.766], [2.095, 8.552, 6.964], [9.512, 7.547, 9.545], [8.981, 10.819, 17.825], [7.316, 0.744, 9.879], [9.296, 1.217, 6.304], [7.871, 5.359, 12.654], [3.3, 3.698, 9.401], [4.357, 10.012, 9.063], [9.771, 6.56, 8.289], [8.518, 6.726, 10.536], [6.4, 3.652, 8.255], [5.002, 7.804, 6.212], [8.697, 2.614, 5.728], [0.359, 7.762, 10.451], [8.28, 0.032, 5.755], [9.692, 0.383, 10.412], [7.138, 2.268, 12.134], [4.835, 8.084, 12.604], [8.664, 0.066, 9.203], [6.33, 1.278, 11.117], [1.967, 7.554, 12.751], [6.719, 10.214, 6.159], [3.318, 1.574, 5.9], [5.481, 2.404, 7.684], [0.552, 1.655, 12.112], [9.812, 9.827, 16.739], [8.514, 4.124, 6.286], [1.84, 0.372, 10.132], [6.064, 8.851, 5.534], [4.124, 3.305, 10.83], [7.42, 8.128, 12.458], [1.253, 4.799, 7.996], [3.29, 8.664, 12.761], [5.627, 2.904, 22.244], [2.854, 9.713, 19.901], [7.092, 2.902, 23.637], [1.932, 7.675, 19.558], [6.354, 10.875, 16.975], [0.374, 6.404, 22.247], [0.375, 9.909, 22.244], [0.377, 2.907, 22.254], [8.35, 9.917, 22.046], [3.138, 8.158, 24.003], [6.092, 7.83, 16.692], [9.221, 3.046, 17.916], [6.099, 5.401, 14.611], [5.944, 4.65, 24.066], [3.101, 9.918, 22.048], [4.916, 6.136, 16.025], [3.694, 6.19, 17.837], [3.137, 4.656, 24.014], [4.514, 8.152, 22.537], [7.097, 6.401, 23.636], [6.837, 2.69, 18.764], [0.7, 8.157, 24.056], [8.353, 2.905, 22.055], [4.508, 1.154, 22.536], [3.006, 2.954, 19.908], [7.486, 8.903, 19.265], [-0.449, 8.659, 17.867], [9.758, 1.157, 22.539], [2.042, 4.98, 19.585], [7.701, 6.808, 20.004], [8.62, 3.139, 19.848], [5.95, 8.152, 24.062], [3.626, 6.494, 19.82], [2.363, 4.494, 17.362], [7.097, 9.906, 23.633], [0.372, 6.274, 19.287], [9.651, 7.999, 20.414], [8.862, 6.273, 18.596], [1.847, 6.404, 23.633], [5.624, 9.904, 22.247], [1.845, 2.906, 23.641], [8.384, 4.656, 24.01], [6.42, 4.952, 17.226], [0.693, 1.154, 24.065], [5.805, 6.478, 19.339], [4.176, 3.379, 18.327], [3.905, 9.592, 18.17], [0.883, 5.929, 17.394], [8.384, 1.154, 24.011], [6.747, 2.529, 15.072], [9.912, 4.634, 20.392], [5.917, 9.236, 17.983], [5.941, 1.154, 24.062], [9.215, 1.694, 15.683], [3.135, 1.157, 24.01], [0.696, 4.658, 24.068], [9.762, 8.157, 22.534], [6.081, 3.765, 13.43], [0.267, 2.118, 16.953], [9.761, 4.654, 22.542], [3.701, 4.484, 15.944], [8.351, 6.407, 22.05], [8.389, 8.158, 24.003], [3.104, 6.402, 22.05], [1.846, 9.909, 23.631], [3.102, 2.909, 22.055], [4.509, 4.651, 22.541], [9.132, 9.2, 15.452], [5.625, 6.4, 22.251], [7.541, 1.992, 16.793], [7.275, 4.68, 20.184], [3.689, 1.107, 20.276], [4.44, 2.945, 13.817], [2.678, 5.003, 13.631], [8.565, 0.482, 13.627], [8.476, 6.585, 16.072], [5.832, 4.402, 18.858], [0.855, 10.14, 19.606], [2.173, 8.34, 16.483], [0.446, 9.614, 12.243], [9.49, 9.82, 19.534], [3.604, 7.086, 14.985], [1.623, 2.636, 18.47], [1.265, 3.416, 15.96], [9.812, 7.245, 12.809], [4.114, 1.322, 15.417], [4.301, 8.318, 20.464], [4.414, 4.581, 20.442], [0.734, 10.645, 16.513], [8.693, 3.922, 10.612], [3.129, 9.766, 13.871]]}, "run_times": ["melt and quench of 2 cells with the learned potential PET-MAD, 64 runs (163 atoms): 2,052 to 5,131 s each on 4 vCPUs (AMD EPYC, Intel Xeon).", "r²SCAN relaxation, 128 runs (163 atoms): 124 to 1,197 s each on 16 vCPUs (AMD EPYC, Intel Xeon).", "HSE06 single point, 4 runs (163 atoms): 412 to 1,347 s each on 16 vCPUs (AMD EPYC, Intel Xeon)."]}